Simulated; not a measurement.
{"formula": "K2TlHgBr5", "space_group": "Cmc2_1", "property": "relaxed structure and formation energy", "method": {"name": "r²SCAN+rVV10", "program": "our DFT code"}, "notes": ["A learned potential took the relaxation's first steps, and DFT finished it. No distortion of lower symmetry was looked for, except any that an order of spins or orbitals brings, so the crystal may be unstable against one.", "The values with spin–orbit coupling rest on a further run, with no atom moved. All the others leave it out. In our tests on six compounds, our DFT code and VASP differed by 0.01 eV per atom on average in the coupling's effect on the formation energy.", "The hull is built from a list of measured and predicted phases of these elements, in the same method. Most of those were relaxed by a learned potential and then loosely by DFT, which in a few left the potential's cell as it was.", "Without spin–orbit coupling, which lowers free atoms of Tl, Pb, Bi and Po, the cohesive energy is too high.", "A label such as K1 counts that element's sites, in the structure's order.", "The formation energy is relative to bcc K, hcp Tl, solid Hg and solid Br₂.", "Our list of phases has no other structure of this formula, so none was compared.", "Without spin–orbit coupling, the gap in r²SCAN+rVV10 of a halide of Tl or Pb is typically about 10% too narrow."], "caution": "Some of these results are doubtful; see the notes after them.", "values": {"formation_energy_eV_per_atom": -1.212, "energy_above_hull_meV_per_atom": 79, "cohesive_energy_eV_per_atom": 2.58, "band_gap_eV": 2.0, "gap_is_direct": false, "least_direct_gap_eV": 2.11, "density_g_per_cm3": 4.72, "volume_Å3_per_atom": 34.5, "magnetic_order": "none", "formation_energy_with_spin_orbit_eV_per_atom": -1.189, "band_gap_with_spin_orbit_eV": 1.98, "least_direct_gap_with_spin_orbit_eV": 2.08, "dimensions_of_bonding": 3, "is_polar": true, "nearest_neighbours_Å": {"Hg–Br": 2.68, "Tl–Br": 3.11, "K–Br": 3.18}, "neighbours": {"K1": "6 Br at 3.18 to 3.46 Å [KBr₆ octahedron, angles 70 to 117°]", "K2": "8 Br at 3.26 to 3.80 Å", "Tl": "5 Br at 3.11 to 3.34 Å", "Hg": "6 Br at 2.68 to 2.97 Å [HgBr₆ octahedron, uneven bonds, angles 86 to 95°]", "Br1": "1 Hg at 2.69 Å, 2 Tl at 3.15 Å and 2 K at 3.32 and 3.46 Å", "Br2": "2 Hg at 2.97 Å and 3 K (1 at 3.21 and 2 at 3.52 Å)", "Br3": "2 Hg at 2.94 Å, 1 Tl at 3.11 Å and 1 K at 3.26 Å", "Br4": "1 Hg at 2.68 Å, 4 K (2 at 3.33 and 2 at 3.80 Å) and 1 Tl at 3.34 Å", "Br5": "1 Tl at 3.12 Å and 4 K (2 at 3.18 and 2 at 3.31 Å)"}, "lowest_mixture_of_other_formulas": [{"formula": "K4HgBr6", "space_group": "P4/mnc", "share_of_atoms": 0.509, "formation_energy_eV_per_atom": -1.602, "structure_is_by_analogy": true}, {"formula": "Tl4HgBr6", "space_group": "P4/mnc", "share_of_atoms": 0.306, "formation_energy_eV_per_atom": -0.865, "structure_is_from": "the Materials Project"}, {"formula": "KHgBr3", "space_group": "Pnma", "share_of_atoms": 0.185, "formation_energy_eV_per_atom": -1.136, "structure_is_by_analogy": true}], "energy_above_that_mixture_meV_per_atom": 79}, "structure": {"cell": {"a": 4.301, "b": 18.796, "c": 15.363}, "sites": [["K", "4a", 0, 0.074, 0], ["K", "4a", 0, 0.1439, 0.3574], ["Tl", "4a", 0, 0.4489, 0.2034], ["Hg", "4a", 0, 0.2408, 0.6079], ["Br", "4a", 0, 0.1015, 0.5669], ["Br", "4a", 0, 0.2438, 0.9761], ["Br", "4a", 0, 0.2852, 0.2349], ["Br", "4a", 0, 0.3778, 0.655], ["Br", "4a", 0, 0.487, 0.8909]], "relaxed_in": "r²SCAN+rVV10", "before_relaxation": {"source": "a calculated one from the Alexandria database", "space_group": "Cmc2_1", "cell": {"a": 4.537, "b": 18.138, "c": 17.083}, "sites": [["K", "4a", 0, 0.0613, 0], ["K", "4a", 0, 0.1582, 0.3988], ["Tl", "4a", 0, 0.4396, 0.2278], ["Hg", "4a", 0, 0.2535, 0.6225], ["Br", "4a", 0, 0.1064, 0.5998], ["Br", "4a", 0, 0.2398, 0.9961], ["Br", "4a", 0, 0.2625, 0.2374], ["Br", "4a", 0, 0.3986, 0.6357], ["Br", "4a", 0, 0.4766, 0.8956]]}}, "notes_on_the_results": {"notes": ["The crystal's relaxation moved far from the starting structure.", "Through its 5 Br, Tl shares edges with 2 Hg, and corners with 2 Tl (Tl–Br–Tl 86°) and 1 Hg. Through its 6 Br, Hg shares edges with 2 Tl and 2 Hg, and a corner with 1 Tl. That count leaves out K.", "No moments survive from a start with parallel spins.", "The band gap is indirect, from the zone-boundary point k = (0.5, 0.5, 0) to Γ. The least direct gap lies at Γ. Here k is in the reciprocal axes of the conventional cell."], "on_the_method": {"known_error": "On compounds with a large volume per atom in our tests, it missed measured formation enthalpies by 0.06 eV per atom and volumes by 1.7% on average. Its competing phases and elements may have used any of our builds. Put on one zero, their energies agreed within 0.13 meV per atom in nine of ten, but about one magnetic run in fifty ended in another state."}}, "run_times": {"relaxation_and_ground_state": ["The learned potential PET-MAD, first guess at the structure, which DFT may not use (18 atoms): 25 s on 4 vCPUs (Intel Xeon).", "Our DFT code, r²SCAN+rVV10 single point, 2 runs (18 atoms): 20 s (12 k-points) and 67 s (20 k-points, spin-polarised) on 4 vCPUs (Intel Xeon).", "Our DFT code, r²SCAN+rVV10 relaxation, 3 runs (18 atoms): from 17 s (20 k-points, 2 steps) to 68 s (20 k-points, 13 steps) on 16 vCPUs (Intel Xeon), summing to 1.8 min.", "Our DFT code, r²SCAN+rVV10 single point with band energies, 2 runs (18 atoms, 20 k-points): 10 s (bands at 9 k-points) and 25 s (bands at 29 k-points) on 16 vCPUs (Intel Xeon).", "Our DFT code, r²SCAN+rVV10+SOC single point with band energies (18 atoms, 12 k-points, bands at 8 k-points): 41 s on 16 vCPUs (Intel Xeon).", "Together these used 56 vCPU-minutes."]}}